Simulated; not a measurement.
{"formula": "BiSb3Te3S3", "space_group": "Cm", "property": "one free layer's structure and bands, and the energy to peel it off the crystal", "method": {"name": "r²SCAN+rVV10, with HSE06 for the gap that is marked so", "program": "dft", "known_error": "In our tests its exfoliation energies lay within the wide scatter of measurements for three crystals and 35% under the one measurement for a fourth, the gaps of 11 monolayers were on average a fifth narrower than tunnelling spectra give on a substrate (which itself narrows them), and the ionisation energies of three dichalcogenides were within 0.15 eV of the usual values on a substrate, so that with the narrow gaps their affinities came out 0.4 to 0.6 eV too large, while wide-gap BN's ionisation energy was 1.5 eV too small. Those tests were all without HSE06."}, "notes": ["A layer's two faces differ, and the crystal's layers all point one way, so the free layer's energy includes that of the field across it, which the crystal lacks.", "Here k is in the reciprocal vectors of the layer's cell.", "The layer is polar, so its ionisation energies and affinities are for its lower face and then its upper one, by the heights in its structure.", "The layer's other figures leave out spin–orbit coupling.", "The shortest contact between the crystal's layers is Te–Te.", "The layer was relaxed with about 14 Å of vacuum between its images, keeping its symmetry, and wasn't tested for distortions or unstable vibrations. Its cell is converged to about 0.3% by its stress, with any steps made between relaxations in fixed cells.", "The space group and the ground state are the bulk crystal's, as are the sizes of the errors in the later notes, though their warnings about the method hold for the layer too.", "The remaining notes are on the crystal's structure and ground state.", "The ground state's two gaps alone don't show whether spin–orbit coupling has inverted the bands.", "Without spin–orbit coupling, the gap in r²SCAN+rVV10 of a compound of Pb, Bi or Po can be far wider than the real one, as it is in PbTe and Bi₂Te₃.", "With spin–orbit coupling a gap in r²SCAN+rVV10 is usually too narrow, unless the bands are inverted, so it needn't be nearer the real one than the gap without."], "caution": "Some of these results are doubtful; see the notes after them.", "values": {"exfoliation_energy_meV_per_Å2": 16.9, "exfoliation_energy_meV_per_atom": 50, "exfoliation_energy_from_a_better_stacking_meV_per_Å2": 18.4, "layer_band_gap_eV": 1.02, "layer_gap_is_direct": false, "layer_least_direct_gap_eV": 1.23, "layer_valence_top_at": "a point near k = (0.05, 0.5)", "layer_conduction_bottom_at": "Γ", "layer_band_gap_hse06_eV": 1.29, "layer_band_gap_with_spin_orbit_eV": 0.8, "layer_ionisation_energy_eV": [5.23, 5.66], "layer_electron_affinity_eV": [4.21, 4.64], "layer_step_in_vacuum_level_eV": 0.43, "layer_magnetic_order": "none", "layer_thickness_between_outermost_nuclei_Å": 7.13, "layer_strain_when_freed_percent": {"least": -0.3, "greatest": 0.6}, "layer_spacing_in_the_crystal_Å": 10.06, "shortest_contact_between_layers_Å": 3.81}, "structure": {"free_layer": {"layer_group_in_its_standard_setting": "pm11", "cell": {"a": 4.103, "b": 7.233, "gamma": 90.0}, "columns": ["element", "x", "y", "height_Å"], "atoms": [["Bi", 0.0, 0.0736, -1.695], ["Sb", 0.5, 0.5862, -1.811], ["Sb", 0.5, 0.9303, 1.613], ["Sb", 0.0, 0.4025, 1.885], ["Te", 0.5, 0.8984, -3.563], ["Te", 0.0, 0.42, -3.519], ["Te", 0.5, 0.5603, 3.563], ["S", 0.0, 0.7627, -0.005], ["S", 0.5, 0.2214, 0.035], ["S", 0.0, 0.0884, 3.012]], "relaxed_in": "r²SCAN+rVV10"}, "bulk_crystal": {"cell": {"a": 20.288, "b": 4.116, "c": 7.189, "beta": 97.54}, "sites": [["Bi", "2a", 0, 0, 0], ["Sb", "2a", 0.1739, 0, 0.3884], ["Sb", "2a", 0.4909, 0, 0.5049], ["Sb", "2a", 0.6637, 0, 0.9106], ["Te", "2a", 0.4063, 0, 0.7968], ["Te", "2a", 0.757, 0, 0.5866], ["Te", "2a", 0.9064, 0, 0.3058], ["S", "2a", 0.0842, 0, 0.715], ["S", "2a", 0.2341, 0, 0.0977], ["S", "2a", 0.5848, 0, 0.1845]], "relaxed_in": "r²SCAN+rVV10", "starting_structure": "a calculated one, made by putting other elements into a structure from the Materials Project or the Crystallography Open Database and relaxing it with the learned potential PET-OMat"}}, "ground_state": {"method": "r²SCAN+rVV10", "program": "dft", "energy_above_hull_meV_per_atom": 31, "magnetic_order": "none"}, "notes_on_the_results": {"notes": ["By an estimate from runs of rigid layers, the crystal would gain 1.5 meV/Å² by sliding its layers to another stacking.", "Where the edges lie is less sure than the gap, since other valleys may come close.", "In HSE06, by the DFT code, at the same positions and without spin–orbit coupling or a dipole correction, the layer's gap is 1.29 eV, indirect by 0.20 eV. The crystal's gap in HSE06 is 0.55 eV.", "In the DFT code's r²SCAN+rVV10, with no dipole correction, the layer's gap is 0.80 eV with spin–orbit coupling and 1.03 eV without.", "The remaining notes are on the crystal's structure and ground state.", "The crystal's relaxation moved far from the starting structure."]}, "run_times": {"this_property": ["r²SCAN+rVV10 single point, 10 runs (10 atoms, 160 k-points): 9 to 23 s each on 16 vCPUs, summing to 2.7 min.", "r²SCAN+rVV10 single point, 3 runs (10 atoms, cell with vacuum): from 13 s (15 k-points) to 25 s (40 k-points) on 4 vCPUs (AMD EPYC), summing to 56 s.", "r²SCAN+rVV10 relaxation in a fixed cell, 4 runs (10 atoms, 40 k-points, cell with vacuum): from 18 s (8 steps) to 24 s (7 steps) on 16 vCPUs (AMD EPYC), summing to 82 s.", "r²SCAN+rVV10 single point with band energies, 6 runs (10 atoms, cell with vacuum): from 13 s (18 k-points, bands at 32 k-points) to 20 s (24 k-points, bands at 48 k-points) on 16 vCPUs (AMD EPYC), summing to 98 s.", "HSE06 single point with band energies (10 atoms, 30 k-points, bands at 7 k-points): 48 s on 32 vCPUs (AMD EPYC).", "HSE06 single point with band energies (10 atoms, 64 k-points, bands at 4 k-points): 41 s on 16 vCPUs (AMD EPYC).", "r²SCAN+rVV10+SOC single point with band energies, 2 runs (10 atoms, 15 k-points, cell with vacuum): 31 s (with a search for the band edges over many further k-points) and 32 s (bands at 15 k-points) on 16 vCPUs (AMD EPYC).", "Together these used 2.5 vCPU-hours."]}}